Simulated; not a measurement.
{"formula": "BaGeWO6", "space_group": "P-31c", "property": "relaxed structure and formation energy", "method": {"name": "r²SCAN", "program": "dft", "known_error": "On oxides and halides in our tests, it missed measured formation enthalpies by 0.07 eV per atom and volumes by 1% on average. Its competing phases and elements may have used any of our builds. Put on one zero, their energies agreed within 0.13 meV per atom in nine of ten, but about one magnetic run in fifty ended in another state."}, "notes": ["A learned potential took the relaxation's first steps, and DFT finished it. No distortion of lower symmetry was looked for, except any that an order of spins or orbitals brings, so the crystal may be unstable against one.", "The values with spin–orbit coupling rest on a further run, with no atom moved. All the others leave it out.", "The hull is built from a list of measured and predicted phases of these elements, in the same method. Most of those were relaxed by a learned potential and then loosely by DFT, which in a few left the potential's cell as it was.", "In our tests the cohesive energies of 22 transition metals missed by 0.4 eV per atom on average, and a compound carries its elements' errors in proportion.", "The formation energy is relative to bcc Ba, diamond Ge, bcc W and O₂ molecules.", "Our list of phases has no other structure of this formula, so none was compared.", "The gap in r²SCAN is typically 20 to 30% too narrow, by our tests."], "structure": {"cell": {"a": 5.139, "c": 11.452}, "sites": [["Ba", "2b", 0, 0, 0], ["Ge", "2c", "1/3", "2/3", 0.25], ["W", "2d", "2/3", "1/3", 0.25], ["O", "12i", 0.0031, 0.3982, 0.1556]], "relaxed_in": "r²SCAN", "before_relaxation": {"source": "a calculated one from the Alexandria database", "space_group": "P-31c", "cell": {"a": 5.225, "c": 11.6}, "sites": [["Ba", "2b", 0, 0, 0], ["Ge", "2c", "1/3", "2/3", 0.25], ["W", "2d", "2/3", "1/3", 0.25], ["O", "12i", 0.0036, 0.3958, 0.1554]]}}, "values": {"formation_energy_eV_per_atom": -2.441, "energy_above_hull_meV_per_atom": 82, "cohesive_energy_eV_per_atom": 5.88, "band_gap_eV": 2.79, "gap_is_direct": true, "least_direct_gap_eV": 2.79, "density_g_per_cm3": 6.21, "volume_Å3_per_atom": 14.55, "magnetic_order": "none", "formation_energy_with_spin_orbit_eV_per_atom": -2.435, "band_gap_with_spin_orbit_eV": 2.76, "least_direct_gap_with_spin_orbit_eV": 2.76, "dimensions_of_bonding": 3, "is_polar": false, "nearest_neighbours_Å": {"Ge–O": 1.9, "W–O": 1.92, "Ba–O": 2.71}, "neighbours": {"Ba": "6 O at 2.71 Å [BaO₆ octahedron, angles 81 to 99°; 6 more O at 3.58 Å]", "Ge": "6 O at 1.90 Å [GeO₆ octahedron, angles 79 to 102°]", "W": "6 O at 1.92 Å [WO₆ octahedron, angles 78 to 102°]", "O": "1 Ge at 1.90 Å, 1 W at 1.92 Å (Ge–O–W 102°) and 1 Ba at 2.71 Å"}, "shortest_distances_of_other_pairs_Å": {"Ge–W": 2.97}, "lowest_mixture_of_other_formulas": [{"formula": "BaWO4", "space_group": "I4_1/a", "share_of_atoms": 0.667, "formation_energy_eV_per_atom": -2.875, "structure_is_from": "the Materials Project"}, {"formula": "GeO2", "space_group": "P4_2/mnm", "share_of_atoms": 0.333, "formation_energy_eV_per_atom": -1.818, "structure_is_from": "the Materials Project"}], "energy_above_that_mixture_meV_per_atom": 82}, "notes_on_the_results": {"notes": ["Through its 6 O, Ba shares corners with 6 Ge and 6 W. Through its 6 O, Ge shares edges with 3 W, and corners with 6 Ba. Through its 6 O, W shares edges with 3 Ge, and corners with 6 Ba.", "No moments survive from a start with parallel spins.", "The band gap is direct, at Γ."]}, "run_times": {"relaxation_and_ground_state": ["The learned potential PET-MAD, first guess at the structure, which DFT may not use (18 atoms): 14 s on 4 vCPUs (AMD EPYC).", "r²SCAN single point, 3 runs (18 atoms): from 10 s (32 k-points) to 25 s (256 k-points) on 4 vCPUs (AMD EPYC), summing to 52 s.", "r²SCAN relaxation (18 atoms, 48 k-points, 5 steps): 20 s on 4 vCPUs (AMD EPYC).", "r²SCAN single point with band energies, 2 runs (18 atoms, 48 k-points): 13 s (bands at 3 k-points) and 17 s (bands at 35 k-points) on 4 vCPUs (AMD EPYC).", "r²SCAN+SOC single point with band energies (18 atoms, 32 k-points, bands at 6 k-points): 11 s on 16 vCPUs (AMD EPYC).", "Together these used 11 vCPU-minutes."]}}